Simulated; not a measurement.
{"fragment": "BH2", "formula": "BH2", "covered_by": "Me-amd*, 4 in the cell, or 2.4 a nm²", "abbreviations": {"Me-amd": "N,N'-dimethylacetamidinate, C4H9N2"}, "face": "Ru(10-15)", "about": "Part of a network of reactions for the thermal atomic layer deposition of Ru on itself. The slab was cut from the crystal at rev-vdW-DF2's lattice (a = 2.711, c = 4.276 Å), and is 7.2 Å thick, with its lowest 50% of atoms held. It has narrow (0001) terraces, between steps of both close-packed sorts. In rev-vdW-DF2's tests of this slab with Cl, CO and an adatom, a finer k-mesh than the energies' moved an energy of adsorption by up to 0.01 eV (0.6%), a wider cell (where the site was the same) by 0.01 eV (0.6%), and more held layers by 0.13 eV (7.0%), where the percentages are of those energies' mean size.", "method": "Plane-wave PAW DFT in our DFT code. rev-vdW-DF2 made the structures and vibrations, from starts that learned potentials proposed, and r²SCAN+rVV10, optB88-vdW and RPBE are single points on those structures. optB88-vdW is close kin to rev-vdW-DF2, so their agreement shows little. RPBE has no dispersion, so it binds large fragments too weakly, to the slab and to each other. A star marks what is adsorbed. Energies are electronic, with no zero-point energy unless they say so. PET-MAD ran with D3 dispersion. The slab is Ru100, with its lowest 50 atoms held, in a cell of 1.69 nm² by 25 Å, with a dipole correction. Its k-mesh is 2×2 shifted for structures and 2×2 shifted for energies, which are extrapolated from a Gaussian smearing of 0.2 eV. Each energy had a search for lower electronic states. rev-vdW-DF2's also tested for a magnet, and the other methods have spin only where it found one. In a bond or a structure the slab's atoms are marked (s) and the layer's (l), and z is from the slab's highest atom under the layer alone. Atoms count as bonded within 1.22 times the sum of their covalent radii plus 0.1 Å, and hollows of different stacking aren't told apart. Wavenumbers are with the slab held still, so by the reduced mass the stretch of a bond to one of its atoms is too low, by up to about half where that atom is much the lighter. The layer is held still too, so the stretch of a heavy atom's bond to one of its light atoms can be several times too low. The layer's copies are spectators, and whatever the equation names is added to them. Every structure has that same count, which stay whole on the slab but are arranged anew, and its energy is taken against the layer alone, as its own search arranged it, which needn't be the lowest way. What is added can squeeze the spectators into the rest of a small cell, which can cost more than on a wide face at this coverage. Only a metal atom that is added, bare or in a complex, may bond to spectators, and not if one of its ligands is their like. Any other bond to one counts as another species, and so as another step. Whether such a layer would form, or last at a process's temperature, isn't tested here.", "the_layer_alone_in_rev-vdW-DF2": {"copies_by_their_bonds": {"N to 1 Ru (×2)": 4}}, "known_errors": ["Against 9 binding energies of H, O and small molecules on Ru, Rh and Ir, derived from measurements, the mean absolute error was 0.33 eV (29% of the mean size) in rev-vdW-DF2, 0.49 (43%) in r²SCAN+rVV10, 0.33 (29%) in optB88-vdW and 0.29 (25%) in RPBE. In rev-vdW-DF2, all of them were too strong. RPBE's error is mostly that of NH₃ and two alkanes, which it binds too weakly or not at all. In rev-vdW-DF2, 7 differences between them of over 0.2 eV (0.61 on average) were 25% off, and 100% had the right sign. So rev-vdW-DF2 missed our pass mark (0.2 eV and 25%, with differences under 50% off and 85% right in sign). Trends between faces are barely tested. No measured case had a halogen, a precursor or a large ligand, or was on Mo or a compound.", "That check is of clean faces. Among spectators only two values were checked, water's binding among O on Ru and CO's barrier to burning among O on Rh (with 0.44 of a layer, against the measured 0.5), and the mean absolute error was 0.18 eV (20% of the mean size) in rev-vdW-DF2, 0.33 (37%) in r²SCAN+rVV10, 0.18 (21%) in optB88-vdW and 0.27 (30%) in RPBE. These are too few for a pass.", "A lower arrangement may exist. A fragment that is no step's reactant has seldom had such a start.", "Of 161 random states and tops on covered faces, a search twice as long from another seed found one lower by over 0.1 eV for 29 (18%), by 1.12 eV at most, and only a higher one for 25. It found one for 1 of the 2 that had none.", "In 14 random cases with no spin in the narrower cells, VASP's r²SCAN+rVV10 gave the saddles' heights over their two ends within 0.008 eV of this program's on average (1.0% of their mean size), and 0.04 eV at worst."], "search": "The learned potential PET-MAD relaxed 66 starts, and then 32 changes to the lowest. Some were set aside, as a spectator broke up (14 starts); it bonded to a spectator (1 start). Another learned potential relaxed the lowest again. DFT relaxed 4 of the proposed structures.", "reaction": "BH3(g) → BH2* + 0.5 H2(g)", "its_energy_eV": {"covered": {"rev-vdW-DF2": -2.42, "r²SCAN+rVV10": -2.68, "optB88-vdW": -2.13, "RPBE": -1.5, "range": "1.18 eV, 54% of their mean size (0.55 eV without RPBE)", "signs": "agree"}, "clean": {"rev-vdW-DF2": -2.71, "r²SCAN+rVV10": -2.93, "optB88-vdW": -2.46, "RPBE": -2.2}}, "rise_from_the_clean_face_eV": {"rev-vdW-DF2": 0.28, "r²SCAN+rVV10": 0.25, "optB88-vdW": 0.33, "RPBE": 0.7, "range": "0.45 eV, 115% of their mean size (0.08 eV without RPBE)", "signs": "agree"}, "in_rev-vdW-DF2": {"bonded": "B to 5 Ru; H to 2 Ru; H to 1 Ru", "bonded_on_the_clean_face": "B to 5 Ru; H to 1 Ru", "bonds_to_the_slab_Å": {"B1–Ru(s)": [2.13, 2.14, 2.35, 2.53, 2.54], "H2–Ru(s)": [2.0, 2.01], "H3–Ru(s)": [1.9]}, "own_bonds_Å": {"B1–H2": 1.36, "B1–H3": 1.33}, "bader_charge_e": -0.34, "bader_charges_e": {"B1": 0.55, "H2": -0.44, "H3": -0.45}, "work_function_eV": {"the_layer_alone": 2.95, "with_it": 2.89}, "wavenumbers_cm-1": "282 371 486 535 615 719 1108 1485 1671", "to_the_nearest_spectators_Å": ["H2–H(l) 2.75", "H3–H(l) 3.06", "B1–H(l) 3.06"], "structure_Å": "B1 0.00 0.00 -0.01; H2 0.93 0.52 0.85; H3 -0.96 -0.50 0.77; Ru(s) -0.72 1.23 -1.61; Ru(s) 0.63 -1.25 -1.61; Ru(s) -1.97 -1.04 -0.74; Ru(s) 1.20 2.23 -0.16; Ru(s) 2.53 -0.12 -0.18; H(l) 2.92 -0.93 2.08; H(l) -3.50 0.89 1.76; H(l) -0.98 2.22 1.86"}, "notes": ["Some of the clean face's values are from a cell of another width."], "run_times": ["a search for a fragment's layers with the learned potential PET-MAD (220 atoms): 7,335 s on 16 vCPUs (AMD EPYC).", "anneals by molecular dynamics, and relaxations with a learned potential, and not DFT (160 atoms): 135 s on one shared H100.", "relaxations with a learned potential, and not DFT, 2 runs (160 to 163 atoms): 2 to 3 s each on one shared H100.", "rev-vdW-DF2 relaxation of a slab in our DFT code, 8 runs (160 to 163 atoms): 584 to 1,552 s each on 16 vCPUs (AMD EPYC, Intel Xeon).", "rev-vdW-DF2 single point on a slab in our DFT code, with a search for lower electronic states, 4 runs (160 to 163 atoms): 194 to 2,181 s each on 16 vCPUs (AMD EPYC, Intel Xeon).", "a search for a fragment's poses with the learned potential PET-MAD (103 atoms): 138 s on 16 vCPUs (Intel Xeon).", "a search for a fragment's poses among spectators with the learned potential PET-MAD (163 atoms): 1,038 s on 16 vCPUs (AMD EPYC).", "r²SCAN+rVV10 single point on a slab in our DFT code, with a search for lower electronic states, 2 runs (160 to 163 atoms): 316 to 367 s each on 16 vCPUs (AMD EPYC).", "optB88-vdW single point on a slab in our DFT code, with a search for lower electronic states, 2 runs (160 to 163 atoms): 80 to 195 s each on 16 vCPUs (AMD EPYC, Intel Xeon).", "RPBE single point on a slab in our DFT code, with a search for lower electronic states, 2 runs (160 to 163 atoms): 51 to 82 s each on 16 vCPUs (AMD EPYC).", "rev-vdW-DF2 force constants of an adsorbate by finite differences in our DFT code (163 atoms): 1,054 s on 16 vCPUs (Intel Xeon)."]}